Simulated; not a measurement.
{"material": "amorphous Sb₂₂S₅₃.₈Se₂₄.₂", "family": "chalcogenide glasses", "design": {"Ge": 0, "As": 0, "Sb": 22, "Si": 0, "Ga": 0, "chalcogens": {"S": 69, "Se": 31}}, "nominal_atomic_percent": {"Sb": 22, "S": 53.82, "Se": 24.18}, "method": "Two learned potentials were used, both NEPs fitted to r²SCAN-D3. The second is the first, fitted further with 1,739 structures of Sb with S, Se or Te. The first cooled 16 melts of about 400 atoms from 1400 K at 0.5 K/ps in LAMMPS. The second cooled 16 melts of about 400 atoms from 1400 K at 0.5 K/ps in LAMMPS. The melts were cooled under 0.1 GPa, which was then released. The density and the number density are the first potential's, at 300 K, over the 16 of its glasses that stayed amorphous. The neighbours are the second's, at 300 K, over the 16 of its own that stayed amorphous, and its density is given apart, as that hasn't been compared with measurements. The mean coordination counts an atom's neighbours, which lie within 1.18 times the sum of the covalent radii. The neighbours are counted in the same way. The rest are means over small cells of about 82 atoms, which the second potential quenched faster, at its own density. r²SCAN-D3 in the DFT code relaxed the atoms without spin, with the volume held, and HSE06 was run on the result. A gap lies between a cell's highest filled and lowest empty levels at Γ. The gap without tail states leaves about four orbitals per hundred atoms out of each band. The formation energy is from the elements' crystals, with no correction. The quench is many orders of magnitude faster than any real melt's, and the glass has no hydrogen or pores, so a deposited film may be denser or lighter. This composition may crystallise or unmix when it is really melted. The potentials' structures are approximate, which can leave the gaps a little too narrow, and the second's haven't been compared with measurements. No glass with Sb and without Ge was compared with measurements. In such selenides the first potential has given Sb four Se at 2.72 Å, where measured Ge–Ga–Sb–Se glasses have three at 2.58 Å, so its network, and with it the density, may be an artefact.", "check_against_measurements": {"summary": "This method's density was compared with 44 bulk chalcogenide glasses. It was 5% low on average and 12% low at worst, and a change between any two was off by 4.4% (root mean square). Between like glasses of one series it did no better than keeping the volume of an atom constant. The error follows the composition, for a reason that is unchecked. Ge–As–Se glasses with at most 25% Ge and at least 60% Se were 6 to 10% too light and GeS₂ 12%, while selenides with 33 to 40% Ge were within 2%, glasses with Ga within about 3%, and tellurides 0 to 5% too light. The number density is the same quantity over the known mean mass, so it has the same errors. No deposited film was compared, and nor was any gap, formation energy or coordination number.", "properties": {"density": {"bar": "met", "least_change_taken_as_resolved": "13%"}, "number density": {"bar": "met", "least_change_taken_as_resolved": "13%"}}}, "density_g_per_cm3": {"mean": 3.771, "standard_error": 0.008}, "atoms_per_nm3": {"mean": 35.973, "standard_error": 0.079}, "mean_coordination": {"mean": 2.257, "standard_error": 0.004}, "formation_energy_ev_per_atom": {"mean": -0.054, "standard_error": 0.004}, "r2scan_gap_ev": null, "r2scan_gap_without_tail_states_ev": {"mean": 1.731, "standard_error": 0.032}, "hse06_gap_ev": null, "hse06_gap_without_tail_states_ev": {"mean": 2.294, "standard_error": 0.04}, "each_glass_density_g_per_cm3": [3.726, 3.76, 3.76, 3.806, 3.699, 3.829, 3.759, 3.774, 3.75, 3.766, 3.764, 3.792, 3.747, 3.8, 3.797, 3.813], "neighbours": {"Sb": {"Sb": {"number": 0.003, "distance_angstrom": 3.229}, "S": {"number": 2.35, "distance_angstrom": 2.515}, "Se": {"number": 0.787, "distance_angstrom": 2.68}}, "S": {"Sb": {"number": 0.961, "distance_angstrom": 2.515}, "S": {"number": 0.761, "distance_angstrom": 2.053}, "Se": {"number": 0.28, "distance_angstrom": 2.222}}, "Se": {"Sb": {"number": 0.716, "distance_angstrom": 2.68}, "S": {"number": 0.624, "distance_angstrom": 2.222}, "Se": {"number": 0.683, "distance_angstrom": 2.37}}}, "small_cells": {"asked": 6, "relaxed": 6, "with_hse06": 6, "whose_relaxation_ended_early": 0, "with_crystalline_order": 0}, "second_potentials_density_g_per_cm3": {"mean": 3.644, "standard_error": 0.006}, "notes_on_the_results": {"why_null": "Values of r2scan_gap_ev and hse06_gap_ev that aren't known to be sound are left out."}, "run_times": ["the first learned potential's quench at 0.5 K/ps in LAMMPS, 4 melts to a run, 4 runs (399 to 401 atoms): 4,946 to 6,105 s each on 4 vCPUs (AMD EPYC, Intel Xeon).", "the second learned potential's quench at 0.5 K/ps in LAMMPS, 16 melts to a run: 7,625 s on 16 vCPUs (AMD EPYC).", "the second learned potential's quench of small cells in LAMMPS, 6 cells to a run: 125 s on 8 vCPUs (AMD EPYC).", "r²SCAN-D3 relaxation of the atoms in the DFT code, 6 cells to a run: 301 s on 16 vCPUs (AMD EPYC).", "HSE06 single point, 6 cells to a run: 130 s on 16 vCPUs (AMD EPYC).", "r²SCAN-D3 single point, 6 cells to a run: 70 s on 16 vCPUs (Intel Xeon)."]}